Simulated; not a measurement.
{"formula": "InAsSe3", "space_group": "Cmc2_1", "property": "point defect", "of": {"defect": "As on In's site"}, "method": {"name": "HSE06 supercell at one k-point, with the atoms held where r²SCAN+rVV10 left them after a search in PBEsol, and corrected for its size", "program": "VASP 6.6.1, with our DFT code for the band gap and the permittivities, and pydefect 0.10.1 for the correction"}, "notes": ["Charges from +2 to 0 were calculated, in a supercell of 50 atoms whose images lie 10.1 Å apart. There, at one mean-value k-point, away from Γ, VASP relaxed ten defect structures with PBEsol, and then, with r²SCAN+rVV10, the best at each charge that the defect held. A relaxation stops, often at its first step in the second functional, once it is predicted to gain under 4 meV more in the first or 8 meV in the second, and that gain is counted. One that runs out of steps may have up to 50 meV left. The size correction (after Kumagai and Oba) uses a static permittivity of 11 to 65 by axis.", "VASP then ran HSE06 on one of the defect's structures and on the perfect cell, with the atoms held. Those are the states that were stable in r²SCAN or might become so, and the hybrid hasn't tested any other charge. The valence-band top is the perfect cell's highest level, moved by r²SCAN's step from its k-point to the true top, and the gap of 1.2 eV is HSE06's by our DFT code.", "Only the nearest neighbours are listed, so longer bonds may be left out."], "caution": "Some of these results are doubtful; see the notes after them.", "values": {"host_band_gap_eV": 1.22, "stable_charges": [0], "further_charges_may_be_stable": true, "transition_levels": []}, "structure": {"cell": {"a": 3.855, "b": 19.414, "c": 6.598}, "sites": [["In", "4a", 0, 0.162, 0], ["As", "4a", 0, 0.3522, 0.0001], ["Se", "4a", 0, 0.0791, 0.3424], ["Se", "4a", 0, 0.2502, 0.6535], ["Se", "4a", 0, 0.4164, 0.3236]], "relaxed_in": "r²SCAN+rVV10", "starting_structure": "a calculated one from the Alexandria database"}, "ground_state": {"method": "r²SCAN+rVV10", "program": "our DFT code", "energy_above_hull_meV_per_atom": 4, "magnetic_order": "none"}, "notes_on_the_results": {"notes": ["The defect is neutral at every Fermi level, with no level found in the gap. No positive state was found to be stable in the gap. No negative state was found to be stable in the gap.", "Counting from the valence-band top, the study from r²SCAN+rVV10's energies, in the same gap, has no level in the gap.", "At a charge of 0, it has 6 Se at 2.61 to 2.86 Å, where In had 6 Se at 2.72 to 2.86 Å.", "No run was made at a negative charge, since the search stops where PBEsol shows no level of the defect's own for more electrons, so such a state isn't ruled out.", "The remaining notes are on the crystal's structure and ground state.", "The crystal's relaxation moved far from the starting structure.", "At its size, the gap in r²SCAN+rVV10 is typically 20 to 40% too narrow, by our tests, and can be under half the real one."], "on_the_method": {"known_error": "This sort of defect wasn't checked systematically, but donors' levels deeper than 0.1 eV were 0.3 eV from measured ones on average, and anion vacancies' 0.5 eV."}}, "run_times": {"this_property": ["Our DFT code, r²SCAN single point, 2 runs (10 atoms): 11 s (36 k-points) and 25 s (144 k-points) on 4 vCPUs (AMD EPYC).", "Our DFT code, r²SCAN single point with band energies, 3 runs (10 atoms, 36 k-points): from 12 s (bands at 35 k-points) to 18 s (bands at 66 k-points) on 4 vCPUs (AMD EPYC), summing to 42 s.", "Our DFT code, HSE06 single point with band energies (10 atoms, 80 k-points, bands at 6 k-points): 5.1 min on 16 vCPUs (Intel Xeon).", "Our DFT code, r²SCAN single point with band energies (10 atoms, 135 k-points, bands at 4 k-points): 14 s on 4 vCPUs (Intel Xeon).", "Our DFT code, r²SCAN DFPT Γ-point phonons, permittivity and Born charges with their ground state (10 atoms, 135 k-points, 600-point k-mesh for the density and further k-points of its own for the field's response): 2.2 min on 16 vCPUs (Intel Xeon).", "pydefect, finite-size charge corrections, 5 runs: 2 to 3 s each on 4 vCPUs (AMD EPYC), summing to 12 s.", "Its runs, timed or not, include those on the perfect crystal, and the semilocal search for the defect's structures."]}}